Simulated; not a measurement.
{"material": "amorphous SiO₂/largely crystalline HfO₂ with an oxide layer of 75% Tb and 25% Sc", "family": "dipole layers between amorphous silica and largely crystalline hafnia", "design": {"dopant": "Sc", "codopant": "Tb", "share": 75}, "added_cations_1e14_per_cm2": {"Sc": 1.81, "Tb": 5.44}, "method": "Learned potentials made this structure. NEP89 quenched the two films, and PET-MAD relaxed them, and then, with every mass set to 25 u, melted the middle of the stack at 5000 K, held it at 3200 K for 4.5 ps, cooled it to 1400 K in 9 ps and then to 100 K, and relaxed it. r²SCAN in our DFT code at 500 eV (PAW, Γ point, dipole correction) then relaxed it for up to 12 steps, towards 0.12 eV/Å. Atoms tagged 0 stayed where the potentials put them, and those tagged 2 moved as one body. The undoped stacks' and crystalline oxides' values were calculated beforehand in our DFT code, with the same PAW files. A threshold shift is the vacuum step of a blank, which is the same stack with a layer of HfO₂, less this stack's. The learned potential is poor for open 4f shells, so it melted Y in place of Tb, and only the DFT relaxation tells the two apart. There Tb is trivalent, with its 4f electrons held in the core, so their levels are left out of the gap.", "check_against_measurements": "This method missed its check: for six elements, differences between mean shifts were 0.32 V off, where 0.25 was allowed and predicting no change gives 0.44. That supports a large change's direction, and not its size. The other quantities are unchecked. Measured with Sc alone, in other stacks: −0.05 V for a whole film of its oxide, with fixed charge taken out (Adachi et al., ECS Transactions 11(4), 157, 2007). No measured shift was compared for Tb.", "limits": "There is no silicon channel, gate metal or fixed charge, and the layer was put at the interface by hand. The potentials have no explicit long-range electrostatics. PET-MAD's energies favour large dipoles more than r²SCAN's do, so it probably exaggerates differences between layers. The slab's free faces can set its gap. The melt's height is fixed by an assumed volume for each oxide, which the added thickness mostly repeats.", "note": "This is one small glass. Its step scatters from glass to glass by 0.6 to 1.2 V, depending on the layer, so only the mean of many is a prediction. A state's shares are as our DFT code divides it among the atoms, and another division would give other shares.", "caution": "Some of these results are doubtful; see the notes after them.", "zero_of_the_shifts": "The blank only adds HfO₂ to HfO₂, which should shift nothing, yet its vacuum step lies 0.26 ± 0.05 V from that of the stack with no layer, for an unknown cause. So the zero of these shifts is unsure by about that much, and those from the blank were mostly more negative than the measured ones. This layer's mean shift is negative from the blank and positive from the stack with no layer, so the calculation doesn't show which way it moves a threshold.", "threshold_shift_of_all_cells_V": {"mean": -0.254, "standard_error": 0.078, "cells": 127, "mean_from_the_stack_with_no_layer": 0.014}, "r2SCAN": {"vacuum_step_hafnia_less_silica_eV": -0.532, "slab_gap_eV": 4.195, "highest_filled_state_shares": {"O": 0.95, "Si": 0.0, "Hf": 0.04, "Tb": 0.0, "Sc": 0.0}, "lowest_empty_state_shares": {"O": 0.58, "Si": 0.05, "Hf": 0.1, "Tb": 0.23, "Sc": 0.04}, "threshold_shift_V": -1.095, "largest_force_left_eV_per_angstrom": 0.102, "dopants": {"Sc": {"effective_coordination_number": 4.07, "oxygen_bond_angstrom": 2.016, "share_of_its_oxygens_on_Si": 0.5, "share_of_its_oxygens_on_Hf": 0.25}, "Tb": {"effective_coordination_number": 5.5, "oxygen_bond_angstrom": 2.281, "share_of_its_oxygens_on_Si": 0.39, "share_of_its_oxygens_on_Hf": 0.52}}, "Si_O_Si_bridges": 43, "oxygens_on_one_Si": 10, "O_O_bonds": 0}, "structure_from_the_learned_potentials": {"cell_angstrom": [10.5, 10.5, 29.0], "elements": "O O O Si O Si Si Si O O O O O O Si O Si Si O O O O O O Si O Si O O Si Si Si O Si O O O Si Si O O O O O O O O Si O O O Si O Si O O O O O O Si O Si O Si O Si O Si O Si O O O O O O O Hf O O O O O O Hf Hf Hf O Hf O Hf O O Hf O O O O O O O O O O Hf O O Hf O O O O Hf O Hf Hf O O O O Hf O Hf O O Hf O O O Hf Hf O O Hf Hf Hf Hf O Hf Hf O O Hf Tb O Sc O O O O O Tb O O O O O Tb O Tb Sc Tb Tb", "tags": "10100011111111100111100011000101010111110011101110101110000000100111000011211211212212221111122212121121122211221111222221211221111121222221222111111111111111111111", "positions_angstrom": [[6.357, 8.569, 13.832], [4.009, 0.845, 5.668], [2.869, 1.051, 9.941], [4.506, 9.771, 5.783], [3.148, 3.468, 6.135], [2.521, 4.906, 6.732], [3.423, 5.04, 9.709], [9.528, 2.906, 9.092], [5.412, 10.212, 9.43], [10.226, 6.042, 10.705], [1.19, 2.447, 11.714], [10.173, 9.662, 12.36], [2.395, 5.943, 10.608], [8.767, 7.486, 12.292], [5.228, 1.42, 12.236], [4.399, 2.02, 8.028], [7.486, 9.611, 5.974], [4.472, 1.106, 9.439], [6.348, 2.247, 13.028], [3.765, 1.715, 13.022], [7.55, 9.756, 11.762], [7.993, 0.663, 5.833], [10.472, 0.589, 6.218], [8.596, 8.468, 5.56], [6.182, 9.049, 12.343], [7.464, 6.113, 10.425], [9.773, 7.464, 6.116], [3.448, 8.718, 5.072], [9.188, 4.302, 8.245], [2.906, 0.729, 14.073], [3.411, 1.947, 6.73], [8.742, 6.079, 11.437], [0.634, 7.739, 5.226], [1.875, 2.351, 10.245], [2.069, 1.305, 7.389], [1.987, 10.032, 13.414], [0.431, 8.277, 14.664], [8.925, 8.966, 11.606], [1.123, 6.878, 10.858], [8.918, 2.908, 10.554], [2.666, 6.396, 6.024], [0.243, 10.16, 8.613], [9.152, 8.714, 10.021], [5.19, 1.896, 10.692], [3.01, 3.572, 10.253], [9.349, 5.873, 6.043], [5.699, 7.843, 11.332], [0.834, 8.891, 13.231], [1.176, 8.045, 9.767], [8.902, 1.745, 8.111], [5.146, 10.305, 12.339], [9.834, 4.478, 6.757], [4.899, 5.472, 10.234], [7.052, 2.411, 14.567], [0.674, 2.672, 9.189], [1.863, 9.152, 6.912], [10.144, 7.732, 7.693], [6.03, 9.548, 5.201], [9.42, 3.087, 5.951], [0.948, 4.583, 6.906], [9.185, 1.55, 6.511], [3.348, 5.159, 8.089], [5.953, 6.707, 10.197], [7.209, 9.273, 7.537], [2.166, 7.961, 5.798], [8.683, 2.34, 14.207], [10.395, 8.648, 8.988], [8.805, 4.983, 12.608], [1.078, 0.036, 7.273], [4.611, 9.432, 7.381], [5.838, 8.989, 8.335], [5.655, 7.423, 8.724], [8.389, 4.278, 19.92], [1.946, 1.902, 14.679], [1.676, 4.275, 23.876], [8.31, 0.773, 19.901], [0.854, 6.1, 18.268], [4.115, 0.766, 23.926], [9.831, 0.724, 18.42], [6.09, 5.518, 18.077], [1.711, 2.529, 21.919], [0.089, 4.749, 16.294], [1.675, 0.775, 23.872], [6.928, 7.77, 23.877], [0.561, 0.783, 20.098], [5.552, 4.269, 22.403], [0.304, 4.272, 22.4], [8.221, 6.018, 23.5], [0.56, 4.303, 20.211], [7.321, 2.541, 19.752], [3.119, 0.78, 20.145], [2.077, 6.049, 19.898], [0.042, 0.567, 16.513], [4.118, 4.268, 23.927], [5.552, 0.768, 22.404], [9.365, 0.771, 23.928], [4.065, 4.62, 16.398], [1.713, 9.52, 21.918], [5.908, 9.784, 18.066], [9.368, 4.27, 23.926], [3.111, 4.195, 20.111], [3.074, 7.848, 19.965], [9.684, 2.523, 22.11], [8.799, 2.547, 18.071], [0.568, 7.726, 20.329], [8.219, 9.518, 23.502], [9.689, 9.523, 22.113], [4.436, 2.518, 22.113], [7.187, 9.505, 19.725], [3.429, 5.87, 18.376], [6.962, 6.021, 21.917], [9.687, 6.021, 22.107], [5.879, 7.732, 20.047], [4.563, 4.127, 18.613], [8.359, 7.766, 20.133], [9.92, 4.345, 18.485], [8.218, 2.52, 23.503], [4.437, 9.517, 22.11], [6.964, 9.515, 21.919], [6.927, 4.272, 23.873], [1.677, 7.769, 23.87], [4.582, 0.836, 18.702], [1.713, 6.017, 21.914], [9.808, 7.758, 18.761], [3.278, 9.822, 18.049], [4.438, 6.018, 22.11], [0.301, 0.774, 22.403], [5.818, 0.69, 20.293], [3.394, 2.453, 18.248], [5.838, 4.289, 20.279], [2.037, 9.539, 19.823], [1.958, 2.529, 19.759], [9.369, 7.768, 23.923], [8.75, 6.11, 18.208], [0.304, 7.769, 22.398], [5.556, 7.767, 22.403], [2.968, 6.017, 23.499], [2.967, 2.52, 23.502], [4.117, 7.767, 23.927], [7.216, 5.997, 19.743], [2.969, 9.517, 23.501], [6.961, 2.518, 21.92], [6.924, 0.769, 23.873], [2.284, 5.674, 16.568], [2.35, 3.619, 13.274], [0.723, 9.275, 18.282], [9.484, 3.031, 12.429], [8.701, 9.433, 18.239], [1.222, 7.523, 12.358], [0.302, 3.799, 13.727], [5.57, 7.464, 16.263], [5.898, 2.471, 18.353], [4.523, 7.826, 18.183], [2.064, 5.476, 14.522], [0.758, 2.725, 18.117], [2.621, 7.556, 16.496], [3.707, 10.446, 15.232], [6.615, 1.106, 15.394], [5.812, 9.613, 15.616], [6.726, 3.892, 15.155], [1.737, 9.519, 16.325], [5.84, 5.478, 16.071], [10.417, 5.846, 14.346], [10.467, 2.537, 15.67]]}, "structure_after_r2SCAN": {"cell_angstrom": [10.5, 10.5, 29.0], "elements": "O O O Si O Si Si Si O O O O O O Si O Si Si O O O O O O Si O Si O O Si Si Si O Si O O O Si Si O O O O O O O O Si O O O Si O Si O O O O O O Si O Si O Si O Si O Si O Si O O O O O O O Hf O O O O O O Hf Hf Hf O Hf O Hf O O Hf O O O O O O O O O O Hf O O Hf O O O O Hf O Hf Hf O O O O Hf O Hf O O Hf O O O Hf Hf O O Hf Hf Hf Hf O Hf Hf O O Hf Tb O Sc O O O O O Tb O O O O O Tb O Tb Sc Tb Tb", "tags": "10100011111111100111100011000101010111110011101110101110000000100111000011211211212212221111122212121121122211221111222221211221111121222221222111111111111111111111", "positions_angstrom": [[6.411, 8.41, 13.811], [4.009, 0.845, 5.668], [2.821, 0.989, 9.884], [4.506, 9.771, 5.783], [3.148, 3.468, 6.135], [2.521, 4.906, 6.732], [3.427, 4.984, 9.697], [9.518, 2.904, 9.082], [5.405, 10.203, 9.419], [10.238, 5.942, 10.635], [1.176, 2.35, 11.678], [10.126, 9.54, 12.362], [2.416, 5.907, 10.571], [8.747, 7.356, 12.213], [5.114, 1.227, 12.255], [4.399, 2.02, 8.028], [7.486, 9.611, 5.974], [4.432, 1.074, 9.429], [6.24, 2.059, 13.016], [3.672, 1.464, 13.087], [7.512, 9.641, 11.731], [7.993, 0.663, 5.833], [10.472, 0.589, 6.218], [8.596, 8.468, 5.56], [6.175, 8.902, 12.341], [7.478, 6.016, 10.327], [9.773, 7.464, 6.116], [3.448, 8.718, 5.072], [9.188, 4.302, 8.245], [2.835, 0.507, 14.172], [3.411, 1.947, 6.73], [8.745, 5.956, 11.35], [0.634, 7.739, 5.226], [1.852, 2.303, 10.212], [2.069, 1.305, 7.389], [1.893, 9.793, 13.56], [0.236, 8.02, 14.607], [8.888, 8.856, 11.579], [1.12, 6.802, 10.811], [8.877, 2.865, 10.523], [2.666, 6.396, 6.024], [0.243, 10.16, 8.613], [9.141, 8.674, 9.991], [5.076, 1.806, 10.746], [2.987, 3.513, 10.19], [9.349, 5.873, 6.043], [5.708, 7.699, 11.33], [0.729, 8.694, 13.234], [1.172, 8.006, 9.755], [8.902, 1.745, 8.111], [5.088, 10.113, 12.312], [9.834, 4.478, 6.757], [4.92, 5.386, 10.179], [6.946, 2.183, 14.535], [0.652, 2.662, 9.168], [1.863, 9.152, 6.912], [10.144, 7.732, 7.693], [6.03, 9.548, 5.201], [9.42, 3.087, 5.951], [0.948, 4.583, 6.906], [9.185, 1.55, 6.511], [3.348, 5.159, 8.089], [5.966, 6.625, 10.15], [7.209, 9.273, 7.537], [2.166, 7.961, 5.798], [8.563, 2.116, 14.152], [10.403, 8.642, 8.989], [8.791, 4.853, 12.522], [1.078, 0.036, 7.273], [4.611, 9.432, 7.381], [5.838, 8.989, 8.335], [5.655, 7.423, 8.724], [8.117, 3.918, 19.84], [1.852, 1.667, 14.752], [1.406, 3.901, 23.787], [8.042, 0.386, 19.809], [0.579, 5.761, 18.218], [3.845, 0.392, 23.837], [9.54, 0.308, 18.328], [5.785, 5.207, 18.006], [1.441, 2.155, 21.83], [-0.125, 4.498, 16.212], [1.405, 0.401, 23.783], [6.658, 7.396, 23.788], [0.289, 0.439, 19.977], [5.282, 3.895, 22.314], [0.034, 3.898, 22.312], [7.951, 5.644, 23.412], [0.29, 3.931, 20.134], [7.065, 2.17, 19.666], [2.848, 0.424, 20.078], [1.818, 5.69, 19.825], [-0.198, 0.233, 16.435], [3.848, 3.894, 23.838], [5.282, 0.394, 22.315], [9.095, 0.397, 23.839], [3.801, 4.289, 16.255], [1.443, 9.146, 21.829], [5.65, 9.425, 17.997], [9.098, 3.896, 23.837], [2.854, 3.824, 20.03], [2.805, 7.478, 19.873], [9.414, 2.149, 22.022], [8.568, 2.179, 18.014], [0.302, 7.378, 20.242], [7.949, 9.144, 23.413], [9.419, 9.149, 22.024], [4.166, 2.144, 22.024], [6.914, 9.13, 19.652], [3.159, 5.484, 18.291], [6.692, 5.647, 21.828], [9.417, 5.647, 22.018], [5.61, 7.369, 19.97], [4.302, 3.753, 18.537], [8.099, 7.402, 20.049], [9.648, 3.997, 18.43], [7.948, 2.146, 23.414], [4.167, 9.143, 22.021], [6.694, 9.141, 21.83], [6.657, 3.898, 23.784], [1.407, 7.395, 23.781], [4.305, 0.473, 18.641], [1.443, 5.643, 21.825], [9.54, 7.388, 18.677], [3.01, 9.458, 18.01], [4.168, 5.644, 22.021], [0.031, 0.4, 22.314], [5.552, 0.319, 20.21], [3.132, 2.084, 18.165], [5.576, 3.919, 20.183], [1.766, 9.17, 19.743], [1.685, 2.174, 19.666], [9.099, 7.394, 23.834], [8.468, 5.748, 18.126], [0.034, 7.395, 22.309], [5.286, 7.393, 22.314], [2.698, 5.643, 23.41], [2.697, 2.146, 23.413], [3.847, 7.393, 23.838], [6.942, 5.638, 19.664], [2.699, 9.143, 23.412], [6.691, 2.144, 21.831], [6.654, 0.395, 23.784], [2.015, 5.352, 16.521], [2.265, 3.404, 13.368], [0.438, 8.924, 18.193], [9.39, 2.856, 12.409], [8.405, 9.047, 18.124], [1.199, 7.412, 12.314], [0.185, 3.534, 13.724], [5.336, 7.14, 16.13], [5.641, 2.103, 18.274], [4.263, 7.46, 18.077], [1.866, 5.294, 14.464], [0.543, 2.475, 17.98], [2.357, 7.231, 16.497], [3.649, 10.22, 15.309], [6.521, 0.879, 15.355], [5.753, 9.351, 15.626], [6.62, 3.665, 15.109], [1.531, 9.223, 16.259], [5.59, 5.176, 16.001], [10.216, 5.628, 14.296], [10.311, 2.252, 15.662]]}, "notes_on_the_results": {"known_limit": "Where our DFT code holds a lanthanide's 4f shell in the core, it uses pslibrary's PAW files with an added f projector. That projector was set by agreement with VASP, so a repeat in VASP isn't wholly independent. "}, "run_times": ["melt and quench of 2 cells with the learned potential PET-MAD, 64 runs (164 atoms): 1,965 to 4,419 s each on 4 vCPUs (AMD EPYC, Intel Xeon).", "r²SCAN relaxation in our DFT code, 128 runs (164 atoms): 109 to 863 s each on 16 vCPUs (AMD EPYC, Intel Xeon).", "HSE06 single point in our DFT code, 4 runs (164 atoms): 542 to 845 s each on 16 vCPUs (AMD EPYC, Intel Xeon)."]}